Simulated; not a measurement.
{"material": "amorphous SiO₂/largely crystalline HfO₂ with an oxide layer of 50% P and 50% Tc", "family": "dipole layers between amorphous silica and largely crystalline hafnia", "design": {"dopant": "P", "codopant": "Tc", "share": 50}, "added_cations_1e14_per_cm2": {"P": 3.63, "Tc": 3.63}, "method": "Learned potentials made this structure. NEP89 quenched the two films, and PET-MAD relaxed them, and then, with every mass set to 25 u, melted the middle of the stack at 5000 K, held it at 3200 K for 4.5 ps, cooled it to 1400 K in 9 ps and then to 100 K, and relaxed it. r²SCAN at 500 eV (PAW, Γ point, dipole correction) then relaxed it for up to 12 steps, towards 0.12 eV/Å. Atoms tagged 0 stayed where the potentials put them, and those tagged 2 moved as one body. The undoped stacks' and crystalline oxides' values were calculated beforehand in the DFT code, with the same PAW files. A threshold shift is the vacuum step of a blank, which is the same stack with a layer of HfO₂, less this stack's. In trials with P alone, no chain of bonds joined the silica to the hafnia in 3 of 16 cells. The shift of such a cell is that of two separate faces with the oxide between them, and not of a bonded gate stack. In trials with Tc alone, no chain of bonds joined the silica to the hafnia in 8 of 11 cells. The shift of such a cell is that of two separate faces with the oxide between them, and not of a bonded gate stack.", "check_against_measurements": "This method missed its check: for six elements, differences between mean shifts were 0.32 V off, where 0.25 was allowed and predicting no change gives 0.44. That supports a large change's direction, and not its size. The other quantities are unchecked. No measured shift was compared for P. No measured shift was compared for Tc.", "limits": "There is no silicon channel, gate metal or fixed charge, and the layer was put at the interface by hand. The potentials have no explicit long-range electrostatics. PET-MAD's energies favour large dipoles more than r²SCAN's do, so it probably exaggerates differences between layers. The slab's free faces can set its gap. The melt's height is fixed by an assumed volume for each oxide, which the added thickness mostly repeats.", "note": "This is one small glass. Its step scatters from glass to glass by 0.6 to 1.2 V, depending on the layer, so only the mean of many is a prediction. A state's shares are as the DFT code divides it among the atoms, and another division would give other shares.", "zero_of_the_shifts": "The blank only adds HfO₂ to HfO₂, which should shift nothing, yet its vacuum step lies 0.26 ± 0.05 V from that of the stack with no layer, for an unknown cause. So the zero of these shifts is unsure by about that much, and those from the blank were mostly more negative than the measured ones.", "r2SCAN": {"vacuum_step_hafnia_less_silica_eV": -1.446, "slab_gap_eV": 1.247, "highest_filled_state_shares": {"O": 0.94, "Si": 0.01, "Hf": 0.01, "P": 0.05, "Tc": 0.0}, "lowest_empty_state_shares": {"O": 0.47, "Si": 0.0, "Hf": 0.03, "P": 0.0, "Tc": 0.51}, "threshold_shift_V": -0.557, "largest_force_left_eV_per_angstrom": 0.63, "dopants": {"P": {"effective_coordination_number": 3.92, "oxygen_bond_angstrom": 1.536, "share_of_its_oxygens_on_Si": 0.12, "share_of_its_oxygens_on_Hf": 0.81}, "Tc": {"effective_coordination_number": 3.92, "oxygen_bond_angstrom": 1.723, "share_of_its_oxygens_on_Si": 0.06, "share_of_its_oxygens_on_Hf": 0.69}}, "Si_O_Si_bridges": 45, "oxygens_on_one_Si": 6, "O_O_bonds": 0}, "structure_from_the_learned_potentials": {"cell_angstrom": [10.5, 10.5, 32.0], "elements": "O O Si O Si Si Si O O O O Si O O O O O O O Si O Si O Si O Si Si O O Si O Si O O O O O Si O O Si O Si Si O O Si O O O O Si Si O O O Si O Si O O O O O O O O Si O Si Si O Hf O O Hf O Hf O O Hf O Hf O O O O O Hf Hf O O Hf O O O O Hf O O Hf O O O O O O O Hf Hf O O O O Hf O Hf O Hf Hf O O Hf Hf Hf O O Hf O O Hf O Hf O O O O Hf O Hf O O O O O O O O O P O O O O O Tc O Tc O Tc P O P Tc O O O O O O O P O O O O", "tags": "01110001101101101001010101101101101111000100010111111011000110001001110122111111122221211221121121211211112212212122222112221121222221112211212111111111111111111111111111111111", "positions_angstrom": [[1.367, 3.552, 9.208], [1.445, 5.356, 11.139], [6.783, 5.011, 9.66], [5.424, 3.611, 12.678], [2.68, 0.043, 7.413], [1.785, 3.06, 7.712], [7.221, 2.867, 6.097], [4.992, 9.43, 12.918], [9.077, 9.819, 11.114], [1.906, 1.447, 7.645], [7.081, 8.159, 11.46], [4.039, 8.25, 12.456], [5.672, 4.278, 8.8], [0.534, 8.76, 14.618], [4.934, 6.94, 12.683], [3.459, 10.0, 8.759], [3.203, 2.725, 13.924], [0.466, 3.497, 6.787], [2.461, 7.602, 8.739], [2.701, 1.569, 14.957], [6.526, 1.433, 5.696], [0.266, 7.145, 14.864], [8.234, 2.994, 7.449], [7.525, 9.608, 10.807], [9.153, 5.465, 6.719], [6.321, 6.766, 11.872], [9.721, 3.59, 12.565], [6.089, 9.77, 6.93], [6.813, 0.286, 11.677], [5.618, 0.358, 12.755], [8.081, 5.749, 9.038], [10.495, 9.086, 11.019], [0.372, 2.94, 11.612], [5.876, 3.805, 6.31], [2.296, 0.244, 14.139], [10.324, 7.487, 11.228], [5.927, 6.117, 10.454], [1.568, 3.766, 10.803], [10.291, 7.312, 8.033], [7.688, 7.738, 7.508], [4.943, 3.433, 7.621], [7.72, 2.843, 19.506], [8.811, 6.591, 7.84], [9.366, 3.856, 6.567], [3.839, 0.305, 6.266], [3.714, 8.418, 10.883], [5.399, 0.698, 6.662], [3.034, 3.31, 11.335], [9.553, 5.087, 12.007], [7.104, 5.607, 12.709], [2.707, 8.262, 13.32], [0.281, 6.141, 11.959], [6.939, 4.035, 12.281], [5.242, 8.067, 8.72], [7.25, 3.878, 10.703], [7.096, 5.432, 17.469], [3.756, 8.474, 9.291], [8.5, 3.417, 5.178], [6.584, 8.789, 8.097], [4.483, 1.309, 12.136], [0.683, 6.414, 13.471], [1.533, 9.385, 7.117], [3.312, 3.668, 7.41], [7.314, 9.8, 9.146], [5.046, 9.305, 15.609], [0.505, 9.265, 9.51], [5.182, 1.82, 7.852], [1.591, 9.405, 13.59], [8.173, 3.061, 12.818], [4.018, 2.8, 12.518], [1.046, 8.33, 8.296], [0.934, 9.752, 12.144], [8.497, 9.736, 25.288], [4.999, 0.672, 26.815], [4.66, 6.749, 22.563], [10.468, 8.468, 22.672], [1.556, 9.577, 23.156], [1.107, 5.866, 17.836], [3.261, 4.904, 21.411], [4.882, 9.026, 18.333], [6.877, 9.722, 19.002], [10.244, 5.604, 25.006], [1.492, 4.485, 25.292], [3.247, 0.348, 25.003], [3.245, 5.595, 24.997], [8.214, 5.355, 20.532], [10.247, 0.353, 24.995], [4.442, 1.464, 23.176], [1.289, 5.646, 21.325], [6.747, 7.071, 26.388], [1.495, 0.67, 26.816], [5.713, 5.006, 20.98], [1.079, 2.273, 17.905], [1.492, 3.112, 26.766], [8.362, 0.452, 19.523], [0.073, 9.119, 20.643], [4.992, 3.114, 26.77], [4.618, 1.747, 18.165], [3.244, 3.07, 24.81], [3.54, 7.689, 20.552], [6.825, 8.546, 22.564], [8.494, 5.924, 26.822], [1.497, 1.842, 22.455], [1.744, 4.066, 18.101], [9.67, 2.833, 16.834], [0.228, 4.068, 21.025], [10.245, 8.327, 24.809], [6.746, 8.325, 24.805], [6.698, 4.579, 19.177], [10.246, 7.074, 26.394], [4.996, 5.922, 26.811], [1.234, 6.524, 15.971], [10.247, 3.077, 24.808], [8.62, 9.307, 23.047], [3.247, 7.069, 26.385], [3.246, 8.321, 24.801], [10.247, 1.82, 26.39], [6.748, 0.352, 24.998], [6.747, 1.818, 26.393], [3.042, 3.0, 22.707], [7.694, 8.448, 17.803], [8.497, 0.67, 26.816], [1.496, 9.735, 25.287], [3.246, 1.818, 26.394], [10.371, 2.95, 22.575], [5.038, 9.313, 23.184], [8.495, 8.366, 26.762], [3.248, 8.445, 22.634], [4.995, 8.363, 26.759], [8.498, 3.112, 26.764], [4.995, 4.481, 25.291], [6.747, 5.6, 25.0], [8.496, 4.487, 25.294], [9.711, 5.543, 17.879], [5.448, 0.682, 19.598], [9.859, 6.543, 21.984], [1.498, 8.364, 26.76], [4.997, 9.735, 25.287], [6.496, 0.472, 21.866], [8.443, 6.773, 17.066], [1.498, 5.923, 26.817], [1.489, 4.33, 23.213], [6.741, 3.073, 24.813], [8.725, 4.51, 22.937], [1.571, 2.005, 15.962], [10.358, 8.017, 17.834], [3.583, 10.116, 21.304], [4.071, 1.211, 15.913], [9.2, 6.951, 15.239], [8.801, 1.863, 19.975], [2.746, 1.464, 18.52], [1.661, 7.176, 22.601], [6.132, 0.708, 16.945], [5.995, 0.818, 14.323], [1.199, 6.687, 19.683], [4.184, 7.576, 18.938], [2.31, 9.062, 18.807], [8.963, 2.695, 15.285], [5.512, 6.54, 19.081], [4.843, 0.808, 21.595], [5.373, 0.223, 15.672], [7.468, 3.436, 15.403], [4.671, 5.326, 21.998], [0.63, 9.092, 18.944], [8.774, 1.063, 14.972], [5.181, 3.542, 18.435], [4.192, 2.36, 20.965], [8.991, 1.881, 21.503], [7.49, 6.65, 22.587], [6.705, 8.637, 20.611], [4.808, 4.312, 23.151], [8.514, 5.704, 21.962], [0.287, 0.08, 18.198], [10.213, 3.462, 14.132], [3.193, 6.78, 17.8], [10.141, 2.179, 19.341]]}, "structure_after_r2SCAN": {"cell_angstrom": [10.5, 10.5, 32.0], "elements": "O O Si O Si Si Si O O O O Si O O O O O O O Si O Si O Si O Si Si O O Si O Si O O O O O Si O O Si O Si Si O O Si O O O O Si Si O O O Si O Si O O O O O O O O Si O Si Si O Hf O O Hf O Hf O O Hf O Hf O O O O O Hf Hf O O Hf O O O O Hf O O Hf O O O O O O O Hf Hf O O O O Hf O Hf O Hf Hf O O Hf Hf Hf O O Hf O O Hf O Hf O O O O Hf O Hf O O O O O O O O O P O O O O O Tc O Tc O Tc P O P Tc O O O O O O O P O O O O", "tags": "01110001101101101001010101101101101111000100010111111011000110001001110122111111122221211221121121211211112212212122222112221121222221112211212111111111111111111111111111111111", "positions_angstrom": [[1.367, 3.552, 9.208], [1.482, 5.429, 11.153], [6.78, 5.019, 9.667], [5.496, 3.746, 12.64], [2.68, 0.043, 7.413], [1.785, 3.06, 7.712], [7.221, 2.867, 6.097], [5.124, 9.596, 12.949], [9.105, 9.823, 11.116], [1.906, 1.447, 7.645], [7.086, 8.219, 11.412], [4.158, 8.432, 12.458], [5.672, 4.278, 8.8], [0.704, 8.919, 14.606], [4.994, 7.084, 12.702], [3.459, 10.0, 8.759], [3.254, 2.968, 13.862], [0.466, 3.497, 6.787], [2.461, 7.602, 8.739], [2.847, 1.78, 14.897], [6.526, 1.433, 5.696], [0.817, 7.317, 15.0], [8.234, 2.994, 7.449], [7.557, 9.656, 10.779], [9.153, 5.465, 6.719], [6.347, 6.834, 11.857], [9.819, 3.668, 12.704], [6.089, 9.77, 6.93], [6.86, 0.393, 11.557], [5.733, 0.528, 12.695], [8.081, 5.749, 9.038], [10.544, 9.14, 11.045], [0.382, 3.063, 11.622], [5.876, 3.805, 6.31], [2.18, 0.576, 14.064], [10.473, 7.572, 11.429], [5.923, 6.122, 10.473], [1.59, 3.841, 10.794], [10.291, 7.312, 8.033], [7.688, 7.738, 7.508], [4.943, 3.433, 7.621], [8.739, 3.136, 20.088], [8.811, 6.591, 7.84], [9.366, 3.856, 6.567], [3.839, 0.305, 6.266], [3.783, 8.507, 10.887], [5.399, 0.698, 6.662], [3.083, 3.405, 11.269], [9.734, 5.236, 12.385], [7.184, 5.716, 12.684], [2.836, 8.563, 13.322], [0.481, 6.232, 12.149], [7.037, 4.133, 12.295], [5.242, 8.067, 8.72], [7.322, 3.927, 10.716], [8.226, 5.74, 18.055], [3.756, 8.474, 9.291], [8.5, 3.417, 5.178], [6.584, 8.789, 8.097], [4.543, 1.445, 12.121], [1.088, 6.498, 13.608], [1.533, 9.385, 7.117], [3.312, 3.668, 7.41], [7.314, 9.8, 9.146], [5.718, 9.695, 15.788], [0.505, 9.265, 9.51], [5.182, 1.82, 7.852], [1.66, 9.652, 13.54], [8.259, 3.214, 12.898], [4.082, 2.951, 12.465], [1.046, 8.33, 8.296], [0.983, 9.928, 12.091], [9.732, 10.159, 25.778], [6.234, 1.095, 27.305], [5.915, 7.248, 23.079], [11.679, 8.869, 23.125], [2.755, 9.99, 23.636], [2.236, 6.399, 17.971], [4.493, 5.4, 21.936], [6.205, 9.258, 18.7], [8.04, 10.059, 19.664], [11.479, 6.027, 25.496], [2.727, 4.908, 25.782], [4.482, 0.771, 25.494], [4.48, 6.018, 25.487], [9.437, 5.623, 21.025], [11.482, 0.776, 25.486], [5.715, 1.916, 23.648], [2.499, 6.07, 21.699], [7.982, 7.494, 26.878], [2.73, 1.093, 27.306], [6.919, 5.563, 21.46], [1.999, 2.782, 18.044], [2.727, 3.535, 27.256], [9.577, 0.815, 20.02], [1.274, 9.481, 21.067], [6.226, 3.537, 27.26], [5.661, 2.147, 18.493], [4.479, 3.493, 25.3], [4.776, 8.188, 20.941], [8.003, 8.777, 23.142], [9.729, 6.347, 27.312], [2.792, 2.255, 23.012], [2.775, 4.54, 17.959], [10.514, 3.678, 17.181], [1.554, 4.393, 21.483], [11.48, 8.75, 25.299], [7.98, 8.748, 25.295], [7.782, 4.882, 19.719], [11.481, 7.497, 26.884], [6.231, 6.345, 27.301], [1.978, 6.961, 16.054], [11.482, 3.5, 25.298], [9.794, 9.628, 23.518], [4.482, 7.492, 26.875], [4.481, 8.744, 25.291], [11.482, 2.243, 26.88], [7.982, 0.776, 25.488], [7.982, 2.241, 26.884], [4.263, 3.49, 23.213], [8.922, 8.868, 18.428], [9.732, 1.094, 27.306], [2.731, 10.158, 25.777], [4.481, 2.242, 26.884], [11.635, 3.337, 23.051], [6.28, 9.788, 23.644], [9.73, 8.789, 27.252], [4.467, 8.923, 23.084], [6.23, 8.786, 27.249], [9.733, 3.535, 27.254], [6.23, 4.904, 25.781], [7.982, 6.023, 25.49], [9.731, 4.91, 25.784], [10.868, 6.193, 18.416], [6.53, 0.994, 19.841], [11.085, 6.917, 22.402], [2.733, 8.787, 27.25], [6.232, 10.158, 25.778], [7.684, 1.026, 22.084], [9.437, 7.137, 17.564], [2.733, 6.346, 27.308], [2.717, 4.761, 23.703], [7.976, 3.496, 25.303], [10.036, 4.862, 23.426], [1.897, 2.26, 16.096], [11.804, 8.542, 18.238], [4.779, 10.584, 21.764], [4.215, 1.244, 15.604], [9.873, 6.984, 15.653], [9.958, 2.263, 20.412], [3.731, 2.028, 18.597], [2.891, 7.636, 22.964], [6.381, 1.501, 16.684], [6.255, 1.09, 14.16], [2.598, 6.863, 19.977], [5.204, 7.973, 19.246], [3.544, 9.738, 19.348], [9.741, 2.952, 15.82], [6.26, 6.655, 19.306], [6.009, 1.308, 22.05], [5.683, 0.639, 15.588], [8.212, 3.611, 15.774], [5.891, 5.824, 22.505], [1.858, 9.681, 19.377], [9.572, 1.288, 16.041], [6.301, 3.884, 18.913], [5.343, 2.818, 21.388], [10.317, 2.261, 21.915], [8.729, 6.917, 23.098], [7.85, 8.913, 21.195], [6.068, 4.785, 23.632], [9.768, 6.026, 22.426], [1.385, 0.628, 18.651], [10.494, 3.347, 14.183], [4.126, 7.56, 17.946], [11.167, 2.736, 19.609]]}, "run_times": ["melt and quench of 2 cells with the learned potential PET-MAD, 64 runs (176 atoms): 3,109 to 8,227 s each on 4 vCPUs (AMD EPYC, Intel Xeon).", "r²SCAN relaxation, 126 runs (176 atoms): 161 to 2,006 s each on 16 vCPUs (AMD EPYC, Intel Xeon).", "HSE06 single point, 3 runs (176 atoms): 823 to 1,023 s each on 16 vCPUs (AMD EPYC)."]}